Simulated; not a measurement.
{"step": "Si2Cl6* → 2 SiCl3*", "covered_by": "CO*, 4 in the cell, or 3.8 a nm²", "face": "δ-Ni₂Si(100)", "about": "Part of a network of reactions for the thermal atomic layer deposition of Ni2Si on itself. The slab was cut from the crystal at rev-vdW-DF2's lattice (a = 5.016, b = 3.715, c = 7.040 Å), and is 6.9 Å thick, with its lowest 44% of atoms held and Ni outermost. In rev-vdW-DF2 it had the lowest surface energy, by only 1 to 3%, of 57 endings of 9 low-index faces that aren't polar, each in its smallest cell, at chemical potentials midway between those of the film's equilibria with its two neighbouring solids. In rev-vdW-DF2's tests of this slab with Cl, CO and an adatom, a finer k-mesh than the energies' moved an energy of adsorption by up to 0.007 eV (0.5%), a wider cell (where the site was the same) by 0.009 eV (0.7%), and more held layers by 0.07 eV (5.0%), where the percentages are of those energies' mean size. The film is taken to be this form of the crystal, though it may grow in another, or be amorphous.", "method": "Plane-wave PAW DFT in our DFT code. rev-vdW-DF2 made the structures and vibrations, from starts that learned potentials proposed, and r²SCAN+rVV10, optB88-vdW and RPBE are single points on those structures. optB88-vdW is close kin to rev-vdW-DF2, so their agreement shows little. RPBE has no dispersion, so it binds large fragments too weakly, to the slab and to each other. A star marks what is adsorbed. Energies are electronic, with no zero-point energy unless they say so. PET-MAD ran with D3 dispersion. The slab is Ni48Si24, with its lowest 32 atoms held, in a cell of 1.05 nm² by 25 Å, with a dipole correction. Its k-mesh is 2×2 shifted for structures and 3×3 for energies, which are extrapolated from a Gaussian smearing of 0.2 eV. Each energy had a search for lower electronic states. rev-vdW-DF2's also tested for a magnet, and the other methods have spin only where it found one. In a bond or a structure the slab's atoms are marked (s) and the layer's (l), and z is from the slab's highest atom under the layer alone. Atoms count as bonded within 1.22 times the sum of their covalent radii plus 0.1 Å, and hollows of different stacking aren't told apart. Wavenumbers are with the slab held still, so by the reduced mass the stretch of a bond to one of its atoms is too low, by up to about half where that atom is much the lighter. The layer is held still too, so the stretch of a heavy atom's bond to one of its light atoms can be several times too low. The layer's copies are spectators, and whatever the equation names is added to them. Every structure has that same count, which stay whole on the slab but are arranged anew, and its energy is taken against the layer alone, as its own search arranged it, which needn't be the lowest way. What is added can squeeze the spectators into the rest of a small cell, which can cost more than on a wide face at this coverage. Only a metal atom that is added, bare or in a complex, may bond to spectators, and not if one of its ligands is their like. Any other bond to one counts as another species, and so as another step. Whether such a layer would form, or last at a process's temperature, isn't tested here. Each reactant and product is at its lowest found, in a cell of its own with the whole layer. But Si2Cl6* was sought by landing the free molecule, so a lower form may lie behind a barrier. A path may pass through such a form, and the values still count from the given one.", "the_layer_alone_in_rev-vdW-DF2": {"copies_by_their_bonds": {"C to 1 Ni": 4}}, "search": "The learned potential PET-MAD began 36 scans and 80 guesses with the bonds half made, tried tops in 64 further arrangements of the spectators, and refined the lowest. DFT tried 3 of its lowest paths, and a lower one may exist. Moves between sites, of the spectators too, are taken to be faster than the step.", "known_errors": ["Against 15 barriers of small molecules on Ru, Rh, Ir and NiAl, derived from measurements (three are those of functionals that match molecular beams, one of them RPBE), the mean absolute error was 0.41 eV (46% of the mean size) in rev-vdW-DF2, 0.50 (55%) in r²SCAN+rVV10, 0.35 (39%) in optB88-vdW and 0.16 (18%) in RPBE. On average rev-vdW-DF2 put the 7 from the gas 0.56 eV (77%) too low, the 5 splittings on the surface 0.29 eV (31%) too low and the 3 recombinations 0.28 eV (22%) too high. In rev-vdW-DF2, 29 differences between them of over 0.2 eV (0.87 on average) were 58% off, and 86% had the right sign. So rev-vdW-DF2 missed our pass mark (0.2 eV and 25%, with differences under 50% off and 85% right in sign). RPBE met it. Trends between faces are barely tested. No measured case had a halogen, a precursor or a large ligand, or was on Mo or a silicide.", "That check is of clean faces. Among spectators only two values were checked, water's binding among O on Ru and CO's barrier to burning among O on Rh (with 0.44 of a layer, against the measured 0.5), and the mean absolute error was 0.18 eV (20% of the mean size) in rev-vdW-DF2, 0.33 (37%) in r²SCAN+rVV10, 0.18 (21%) in optB88-vdW and 0.27 (30%) in RPBE. These are too few for a pass.", "A lower arrangement may exist. A fragment that is no step's reactant has seldom had such a start.", "Of 161 random states and tops on covered faces, a search twice as long from another seed found one lower by over 0.1 eV for 29 (18%), by 1.12 eV at most, and only a higher one for 25. It found one for 1 of the 2 that had none.", "In 14 random cases with no spin in the narrower cells, VASP's r²SCAN+rVV10 gave the saddles' heights over their two ends within 0.008 eV of this program's on average (1.0% of their mean size), and 0.04 eV at worst."], "outcome": "The top is a saddle that was converged on DFT's forces, with a negative curvature along its mode. DFT relaxations from its two sides gave the structures before and after it. Those could stop at 0.05 eV/Å, so either may be a shelf and no true minimum. It's the highest point of a path of several stages, not all of which DFT followed.", "top_above_the_reactants_eV": {"covered": {"rev-vdW-DF2": 1.22, "r²SCAN+rVV10": 1.45, "optB88-vdW": 1.25, "RPBE": 2.61, "range": "1.39 eV, 85% of their mean size (0.23 eV without RPBE)"}}, "top_above_the_free_molecule_eV": {"covered": {"rev-vdW-DF2": 0.57, "r²SCAN+rVV10": 0.72, "optB88-vdW": 0.35, "RPBE": 3.03, "range": "2.68 eV, 230% of their mean size (0.37 eV without RPBE)", "signs": "agree"}}, "rates": {"about": "By transition-state theory, at kT/h over the highest in free energy of the top and the two sides, with no tunnelling, diffusion or count of equivalent paths. Where two fragments meet, a constant is per site, and is to be multiplied by both coverages. The adsorbate's atoms vibrate harmonically on a rigid slab, with imaginary modes and those under 50 cm⁻¹ raised to that, which understates the entropy of what is loosely bound. They leave out the layer's own vibrations and the entropy of its arrangements. The products apart have no energy here, so no rise to them is counted.", "°C": [200, 300, 400], "forward": {"rev-vdW-DF2_zero_point_change_to_the_top_eV": -0.06, "rev-vdW-DF2_prefactor_over_the_top_at_300_°C_per_s": "1.1e+12", "log10_rate_constant_per_s": {"rev-vdW-DF2": [-0.4, 1.8, 3.4], "r²SCAN+rVV10": [-2.9, -0.2, 1.7], "optB88-vdW": [-0.7, 1.6, 3.2], "RPBE": [-15.2, -10.4, -7.0], "range": [14.8, 12.2, 10.4], "range_without_RPBE": [2.5, 2.0, 1.7]}}, "from_the_gas": {"about": "Of an ideal gas that is trapped at every collision, and then either leaves or takes this step, on 15 sites a nm². It assumes a free way to where the path begins, which may be a ready hole in the layer, so the real chance may be orders of magnitude lower.", "collisions_per_site_and_s_at_10_Pa": [4900.0, 4500.0, 4100.0], "log10_chance_per_collision_if_the_way_in_is_free": {"rev-vdW-DF2": [-11.3, -10.0, -9.1], "r²SCAN+rVV10": [-12.8, -11.3, -10.2], "optB88-vdW": [-8.9, -8.1, -7.4], "RPBE": [-37.5, -31.7, -27.6], "range": [28.6, 23.6, 20.2], "range_without_RPBE": [3.9, 3.2, 2.8]}}}, "in_rev-vdW-DF2": {"apart": {"Si2Cl6*": "it lies clear of the slab"}, "along_the_path": {"before": {"eV_against_the_top_on_the_structures_mesh": -1.2, "parting_Si2–Si5_Å": 2.38, "bonded": "Cl to 1 Ni (×3); Si to 1 Ni and 1 Si"}, "top": {"eV_against_the_top_on_the_structures_mesh": 0.0, "parting_Si2–Si5_Å": 3.5, "bonded": "Cl to 1 Ni (×4); Si to 1 Ni and 1 Si"}, "after": {"eV_against_the_top_on_the_structures_mesh": -0.32, "parting_Si2–Si5_Å": 4.66, "bonded": "Cl to 1 Ni (×3); Si to 1 Ni and 1 Si"}}, "at_the_top": {"bonds_to_the_slab_Å": {"Cl3–Ni(s)": [2.33], "Cl4–Ni(s)": [2.23], "Si5–Si(s)": [2.36], "Si5–Ni(s)": [2.78], "Cl7–Ni(s)": [2.37], "Cl8–Ni(s)": [2.4]}, "own_bonds_Å": {"Cl1–Si2": 2.1, "Si2–Cl3": 2.31, "Si2–Cl4": 2.31, "Si5–Cl6": 2.06, "Si5–Cl7": 2.17, "Si5–Cl8": 2.2}, "bader_charge_e": -0.85, "bader_charges_e": {"Cl1": -0.71, "Si2": 1.43, "Cl3": -0.61, "Cl4": -0.6, "Si5": 1.64, "Cl6": -0.7, "Cl7": -0.66, "Cl8": -0.64}, "work_function_eV": {"the_layer_alone": 5.56, "with_it": 5.75}, "wavenumbers_cm-1": "86i 46 57 66 67 79 80 85 89 106 118 142 148 155 196 212 235 243 291 306 344 406 477 525", "to_the_nearest_spectators_Å": ["Cl6–C(l) 3.20", "Cl6–C(l) 3.21", "Cl8–C(l) 3.25"], "structure_Å": "Cl1 0.00 0.00 4.73; Si2 0.92 -0.61 2.94; Cl3 -1.05 -0.98 1.80; Cl4 1.36 1.52 2.16; Si5 3.35 -2.75 1.61; Cl6 4.51 -4.08 2.66; Cl7 4.25 -0.91 2.34; Cl8 1.43 -3.77 1.94; Ni(s) -1.09 -1.65 -0.43; Ni(s) 1.93 1.54 0.01; Si(s) 3.17 -2.60 -0.74; Ni(s) 4.72 -0.92 0.02; Ni(s) 1.53 -4.25 -0.41; C(l) 4.60 -6.99 1.35; C(l) 7.57 -3.77 1.74; C(l) -0.48 -6.38 1.72"}}, "notes": ["Si2Cl6* is bound differently on the clean face (Cl to 1 Ni (×2)), so the two faces' values are of unlike states.", "The clean face's top is no saddle.", "In RPBE the reactant lies above the free molecule at this structure, so barriers and rates from that state mean little there."], "run_times": ["a search for a fragment's layers with the learned potential PET-MAD (112 atoms): 4,357 s on 16 vCPUs (AMD EPYC).", "anneals by molecular dynamics, and relaxations with a learned potential, and not DFT (80 atoms): 144 s on one shared H100.", "relaxations with a learned potential, and not DFT (80 atoms): 2 s on one shared H100.", "rev-vdW-DF2 relaxation of a slab in our DFT code, 5 runs (80 atoms): 96 to 305 s each on 16 vCPUs (AMD EPYC, Intel Xeon).", "rev-vdW-DF2 single point on a slab in our DFT code, with a search for lower electronic states, 4 runs (80 to 88 atoms): 25 to 492 s each on 16 vCPUs (AMD EPYC, Intel Xeon).", "a search for a fragment's poses with the learned potential PET-MAD (80 atoms): 563 s on 16 vCPUs (AMD EPYC).", "a search for a step's saddles with the learned potential PET-MAD, 2 runs (80 to 88 atoms): 3,646 to 4,194 s each on 16 vCPUs (AMD EPYC, Intel Xeon).", "a search for a fragment's poses among spectators with the learned potential PET-MAD (88 atoms): 376 s on 16 vCPUs (Intel Xeon).", "rev-vdW-DF2 search for a saddle and its ends in our DFT code, with the learned potential PET-MAD choosing the steps (88 atoms): 1,466 s on 16 vCPUs (Intel Xeon).", "r²SCAN+rVV10 single point on a slab in our DFT code, with a search for lower electronic states, 2 runs (80 to 88 atoms): 125 to 338 s each on 16 vCPUs (AMD EPYC, Intel Xeon).", "optB88-vdW single point on a slab in our DFT code, with a search for lower electronic states, 2 runs (80 to 88 atoms): 62 to 178 s each on 16 vCPUs (Intel Xeon).", "RPBE single point on a slab in our DFT code, with a search for lower electronic states, 2 runs (80 to 88 atoms): 43 to 58 s each on 16 vCPUs (AMD EPYC, Intel Xeon).", "rev-vdW-DF2 force constants of an adsorbate by finite differences in our DFT code, 2 runs (88 atoms): 342 to 527 s each on 16 vCPUs (Intel Xeon)."]}